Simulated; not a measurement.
{"formula": "LaAuGe", "space_group": "P6_3mc", "property": "plasma frequency and Fermi velocity", "method": {"name": "r²SCAN", "program": "The DFT code and BoltzTraP2 26.3.1", "known_error": "In our tests on 28 metals, its plasma frequencies missed the measured ones by 13% in the median and were mostly too high, most of all in the magnets Fe and FeSn, at 1.7 and 2.6 times the measured."}, "notes": ["BoltzTraP2 interpolated the bands from 288 irreducible k-points. The sums over the Fermi surface are at 300 K, without spin–orbit coupling. The plasma frequency is Drude's, unscreened. All electrons are taken to have one mean free path λ, which isn't calculated. Correlations that make electrons heavier are left out."], "values": {"plasma_frequency_eV": 1.55, "rms_fermi_velocity_1e5_m_per_s": 3.32, "resistivity_times_mean_free_path_1e-16_ohm_m2": 86.6, "lowest_plasma_frequency_eV": 0.94, "highest_plasma_frequency_eV": 1.77, "resistivity_times_mean_free_path_along_best_axis_1e-16_ohm_m2": 68.6, "resistivity_times_mean_free_path_along_worst_axis_1e-16_ohm_m2": 182}, "structure": {"cell": {"a": 4.49, "c": 8.216}, "sites": [["La", "2a", 0, 0, 0], ["Au", "2b", "1/3", "2/3", 0.2389], ["Ge", "2b", "1/3", "2/3", 0.7719]], "relaxed_in": "r²SCAN", "starting_structure": "a measured one from the Crystallography Open Database"}, "ground_state": {"method": "r²SCAN", "program": "dft", "energy_above_hull_meV_per_atom": 0, "magnetic_order": "none"}, "notes_on_the_results": {"notes": ["The plasma frequency is 1.77 eV in the ab plane and 0.94 along c, with a root mean square of 1.55.", "The resistivity times λ is 68.6 × 10⁻¹⁶ Ω m² in the ab plane and 182 along c, with a harmonic mean of 86.6."]}, "run_times": {"this_property": ["r²SCAN single point with band energies, 2 runs (6 atoms, 405 k-points): 16 s (bands at 135 k-points) and 25 s (bands at 64 k-points) on 4 vCPUs.", "r²SCAN single point with band energies, 3 runs (6 atoms, 405 k-points): from 23 s to 25 s (both of those: bands at 320 k-points) on 16 vCPUs (AMD EPYC), summing to 72 s.", "BoltzTraP2, band interpolation and Boltzmann transport, 3 runs (6 atoms, 6 bands): from 3 s (64 irreducible k-points) to 5 s (288 irreducible k-points) on 4 vCPUs (Intel Xeon), summing to 11 s.", "Together these used 23 vCPU-minutes."]}}